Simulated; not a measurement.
{"formula": "Pt5InSi", "space_group": "P4/mmm", "property": "Raman spectrum", "method": {"name": "harmonic modes at Γ, from force constants by perturbation theory in r²SCAN", "program": "The DFT code, with our own scripts for the modes and their symmetries", "known_error": "In our tests on 8 metals, half of 23 measured Raman lines were met within 2.1%, but three were 13 to 15% off."}, "notes": ["The lines' areas aren't calculated.", "The k-points can move a metal's low modes far: in our tests a denser mesh raised one by half in one metal, and made a large imaginary one real in another.", "The values leave out spin–orbit coupling."], "caution": "Some of these results are doubtful; see the notes after them.", "values": {"lines_allowed_by_symmetry": 4, "strongest_line_cm-1": null, "strongest_line_percent_of_area": null, "strongest_line_efficiency_1e-9_per_cm_per_sr": null, "total_efficiency_1e-9_per_cm_per_sr": null, "lines": [{"frequency_cm-1": 63, "symmetry": "Eg", "kinetic_energy_and_motion": "Pt 100%"}, {"frequency_cm-1": 128, "symmetry": "B1g", "kinetic_energy_and_motion": "Pt 100%"}, {"frequency_cm-1": 138, "symmetry": "A1g", "kinetic_energy_and_motion": "Pt 100%"}, {"frequency_cm-1": 163, "symmetry": "Eg", "kinetic_energy_and_motion": "Pt 100%"}], "optical_modes_by_where_symmetry_allows_them": {"Raman": "A1g + B1g + 2Eg", "infrared": "3A2u + 4Eu", "neither Raman nor infrared": "B2u"}}, "structure": {"cell": {"a": 3.96, "c": 7.093}, "sites": [["Pt", "1a", 0, 0, 0], ["Pt", "4i", 0, 0.5, 0.2969], ["In", "1c", 0.5, 0.5, 0], ["Si", "1b", 0, 0, 0.5]], "relaxed_in": "r²SCAN", "starting_structure": "a calculated one from the Materials Project"}, "ground_state": {"method": "r²SCAN", "program": "dft", "energy_above_hull_meV_per_atom": 0, "magnetic_order": "none"}, "notes_on_the_results": {"notes": ["In r²SCAN the crystal has no gap, so any laser would be in resonance.", "A separate calculation of its harmonic spectrum, by frozen waves, found no imaginary mode at its own wavevectors."]}, "run_times": {"this_property": ["r²SCAN DFPT Γ-point phonons with their ground state (7 atoms, 810 k-points): 6.8 min on 16 vCPUs (AMD EPYC)."]}}